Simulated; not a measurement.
{"formula": "K2Mg2Si2O7", "space_group": "P-31m", "property": "surface energy and band edges", "of": {"face": "(1 0 -1 0)", "termination": "KMg, with 2 O at 0.10 Å beneath it as cut"}, "method": {"name": "r²SCAN on a slab, with HSE06 for the band edges that are marked so", "program": "dft", "known_error": "In our tests on ten faces, ionisation energies were on average 0.4 eV off in HSE06 and 0.8 in r²SCAN, and up to 1.1 and 1.7 too low (MgO), and seven faces' affinities 0.3 and 0.4 eV off on average, and up to 0.9 and 1.2; the surface energy is untested."}, "notes": ["The band edges are the crystal's own, and leave out the face's states in the gap.", "The cut breaks 17.9 K–O (2.74 to 2.93 Å) and 11.9 Mg–O (2.12 Å) bonds per nm², for the two new faces together.", "The slab is bare and stoichiometric. A learned potential (PET-OMat) chose its cut and starting positions, from which r²SCAN relaxed it, with its middle held. A reconstruction may have been missed.", "The remaining notes are on the crystal's structure and ground state.", "The gap in r²SCAN is typically 20 to 30% too narrow, by our tests."], "caution": "Some of these results are doubtful; see the notes after them.", "values": {"surface_energy_J_per_m2": 0.83, "ionisation_energy_eV": 4.51, "electron_affinity_eV": -1.55, "ionisation_energy_hse06_eV": 5.3, "electron_affinity_hse06_eV": -1.76, "filled_surface_states_above_valence_top_eV": 0.21, "tensile_surface_stress_averaged_over_directions_N_per_m": 0.2, "outer_atoms_move_out_from_slab_middle_A": {"K": 0.41, "Mg": -0.35}}, "structure": {"cell": {"a": 5.08, "c": 6.591}, "sites": [["K", "2c", "1/3", "2/3", 0], ["Mg", "2d", "1/3", "2/3", 0.5], ["Si", "2e", 0, 0, 0.2574], ["O", "1a", 0, 0, 0], ["O", "6k", 0.3106, 0, 0.319]], "relaxed_in": "r²SCAN", "starting_structure": "a calculated one from the Materials Project", "slab": {"atoms": 65, "thickness_A": 22.0, "surface_cell": {"a": 5.08, "b": 6.59, "gamma": 90.0}}}, "ground_state": {"method": "r²SCAN", "program": "dft", "energy_above_hull_meV_per_atom": 12, "magnetic_order": "none"}, "notes_on_the_results": {"notes": ["The slab's lowest empty level lies 2.0 eV below the crystal's conduction band. It isn't counted as a state of the face, since it is bound by under 0.7 eV, if at all, and so probably spreads into the vacuum.", "The gap is wider than any in our tests, so the band edges may be off by more than in those."]}, "run_times": {"this_property": ["The learned potential PET-OMat, first guess at the structure, which DFT may not use (13 atoms): 23 s on 4 vCPUs (AMD EPYC).", "The learned potential PET-OMat, screening and relaxations of candidate slabs, 3 runs (at most 128 atoms): from 2.1 min (1 face) to 11 min (13 faces) on 16 vCPUs (AMD EPYC), summing to 16 min.", "r²SCAN relaxation in a fixed cell, 2 runs (39 atoms, cell with vacuum, 5 steps): 36 s (12 k-points) and 53 s (8 k-points) on 4 vCPUs (Intel Xeon).", "r²SCAN relaxation in a fixed cell, 4 runs (cell with vacuum): from 23 s (65 atoms, 12 k-points, 5 steps) to 32 s (78 atoms, 8 k-points, 5 steps) on 16 vCPUs, summing to 1.8 min.", "r²SCAN single point, 6 runs: from 5 s (13 atoms, 84 k-points) to 2.1 min (39 atoms, 16 k-points, cell with vacuum) on 4 vCPUs, summing to 3.8 min.", "r²SCAN single point, 5 runs (cell with vacuum): from 12 s (52 atoms, 6 k-points) to 21 s (78 atoms, 12 k-points) on 16 vCPUs (AMD EPYC), summing to 86 s.", "r²SCAN single point with band energies, 3 runs (bands at 29 k-points, cell with vacuum): from 35 s (65 atoms, 16 k-points) to 51 s (78 atoms, 12 k-points) on 16 vCPUs (AMD EPYC), summing to 2.2 min.", "r²SCAN single point with band energies, 2 runs (13 atoms, bands at 1 k-point): 6 s (48 k-points) and 7 s (4×4×4 k-mesh) on 4 vCPUs (AMD EPYC).", "HSE06 single point with band energies (13 atoms, 48 k-points, bands at 3 k-points): 9 s on 16 vCPUs (AMD EPYC).", "HSE06 single point, 2 runs (6 k-points, cell with vacuum): 22 s (39 atoms) and 43 s (52 atoms) on 16 vCPUs.", "Together these used 6.3 vCPU-hours.", "These runs were for 3 cuts of its faces together."]}}